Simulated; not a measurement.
{"formula": "Cs2CdPH", "space_group": "P2_1/m", "property": "band gap", "method": {"name": "HSE06, without phonons or spin–orbit coupling, but for the values that name the coupling", "program": "dft", "known_error": "In our tests on 150 semiconductors to which it gave 1 to 4 eV, HSE06 missed the measured gap by 0.3 eV on average, and was up to about 1 eV too narrow in ionic ones."}, "notes": ["HSE06's band edges were sought on its k-mesh, at points where the ground state's bands lie at or near their edges, and where its own levels pointed to a narrower gap. So a place that symmetry doesn't fix is usually taken from those bands, and is only rough.", "Coordinates of k are in the reciprocal axes of the conventional cell."], "structure": {"cell": {"a": 7.664, "b": 4.372, "c": 10.094, "beta": 109.47}, "sites": [["Cs", "2e", 0.1685, 0.25, 0.4034], ["Cs", "2e", 0.2168, 0.25, 0.9465], ["Cd", "2e", 0.5347, 0.25, 0.7448], ["P", "2e", 0.6374, 0.25, 0.289], ["H", "2e", 0.7953, 0.25, 0.8182]], "relaxed_in": "r²SCAN+rVV10", "starting_structure": "a calculated one from the Alexandria database"}, "values": {"band_gap_eV": 2.32, "gap_type": "indirect", "valence_top_at": "near k = (0.43, 0.42, 0.17)", "conduction_bottom_at": "near k = (0.26, 0, −0.25)", "least_direct_gap_eV": 2.36, "least_direct_gap_at": "near k = (0.5, 0.46, −0.5)", "band_gap_with_spin_orbit_eV": 2.32}, "ground_state": {"method": "r²SCAN+rVV10", "program": "dft", "energy_above_hull_meV_per_atom": 32, "band_gap_eV": 1.87, "magnetic_order": "none"}, "notes_on_the_results": {"notes": ["Spin–orbit coupling doesn't change the gap in r²SCAN on this structure, and so is taken not to change HSE06's."]}, "run_times": {"this_property": ["HSE06 single point with band energies (10 atoms, 36 k-points, bands at 12 k-points): 39 s on 16 vCPUs (Intel Xeon).", "r²SCAN single point, 2 runs (10 atoms): 8 s (36 k-points) and 23 s (120 k-points) on 4 vCPUs (Intel Xeon).", "r²SCAN single point with band energies (10 atoms, 36 k-points, bands at 76 k-points): 11 s on 16 vCPUs (Intel Xeon).", "r²SCAN single point with band energies, 3 runs (10 atoms, 36 k-points): from 8 s (bands at 10 k-points) to 22 s (bands at 40 k-points) on 4 vCPUs (Intel Xeon), summing to 49 s.", "r²SCAN+SOC single point with band energies (10 atoms, 36 k-points, with a search for the band edges over many further k-points): 15 s on 16 vCPUs (Intel Xeon).", "Together these used 23 vCPU-minutes.", "Of these, the runs added for a study of the band edges with spin–orbit coupling (methods run: r²SCAN, r²SCAN+SOC) used 12 vCPU-minutes.", "A calculation may also rest on runs that weren't added for it."]}}